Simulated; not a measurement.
{"formula": "Na3LiP2O7", "space_group": "C222_1", "property": "Pockels effect", "method": {"name": "r²SCAN perturbation theory for χ⁽²⁾, the Raman tensors, the Born charges and the vibrations at Γ, in a clamped cell at 0 K and at low optical frequency", "program": "The DFT code for χ⁽²⁾, the Raman tensors and the refractive indices for the vibrations, the Born charges and the clamped permittivity for the crystal's structure, with our own scripts for combining those by Veithen, Gonze and Ghosez's formula", "known_error": "In our tests on ten bulk crystals with gaps over 1.5 eV in r²SCAN, a main entry was typically 16% from the measured one and 0.6 to 1.3 times it, but three or four times off against films of AlN and GaN, and other entries were rougher."}, "notes": ["r is in Voigt's notation, with x, y and z along a, b and c. Symmetry gives the entries that aren't listed, and all change sign in the inverted crystal.", "Each largest value is over all polarisations of the light and directions of the field. The field's sense, which isn't given, is the one that makes r positive, and its parts' signs follow that.", "A field E changes the refractive index n by −n³rE/2.", "The remaining notes are on the crystal's structure and ground state.", "The gap in r²SCAN is typically 20 to 30% too narrow, by our tests."], "values": {"largest_r_pm_per_V": 0.17, "largest_n3r_pm_per_V": 0.61, "largest_n3r_over_the_permittivity_along_the_field_pm_per_V": 0.08, "of_the_largest_r": {"light_polarised": "at θ = 45° from z and φ = 0° from x", "field": "along b", "electrons_part_pm_per_V": -0.08, "ions_part_pm_per_V": 0.25, "clamped_permittivity_along_the_field": 8.09, "vibrations_that_give_most": [{"frequency_cm-1": 96, "part_pm_per_V": 0.14, "kinetic_energy": "72% on Na and 23% on O"}, {"frequency_cm-1": 161, "part_pm_per_V": 0.12, "kinetic_energy": "73% on Na and 22% on O"}, {"frequency_cm-1": 1105, "part_pm_per_V": 0.08, "kinetic_energy": "54% on O and 46% on P"}]}, "r_pm_per_V": {"r52": -0.17, "r41": -0.08, "r63": 0.04}, "electrons_parts_pm_per_V": {"r52": 0.08, "r41": 0.08, "r63": 0.08}, "ions_parts_pm_per_V": {"r52": -0.25, "r41": -0.16, "r63": -0.04}, "refractive_indices_for_light_polarised": {"along a": 1.526, "along b": 1.521, "along c": 1.53}}, "structure": {"cell": {"a": 5.485, "b": 9.108, "c": 12.2}, "sites": [["Na", "4a", 0.1544, 0, 0], ["Na", "8c", 0.1271, 0.3268, 0.8802], ["Li", "4b", 0, 0.0399, 0.25], ["P", "8c", 0.1419, 0.3326, 0.1481], ["O", "4b", 0, 0.4097, 0.25], ["O", "8c", 0.0429, 0.3254, 0.4442], ["O", "8c", 0.147, 0.0621, 0.6276], ["O", "8c", 0.227, 0.1821, 0.1871]], "relaxed_in": "r²SCAN", "starting_structure": "a calculated one from the Materials Project"}, "ground_state": {"method": "r²SCAN", "program": "dft", "energy_above_hull_meV_per_atom": 0, "magnetic_order": "none"}, "notes_on_the_results": {"notes": ["The electrons' response keeps r²SCAN's own gap, which is about 5.8 eV on its k-mesh, though a mesh can miss the band edges. The cell is clamped, as above its acoustic resonances, so the part that a piezoelectric strain adds is left out.", "An assumed error of 0.06 eV/Å² in the force constants could change the largest r by about 0.02 pm/V.", "The product n³r is largest for about the same light and field as r.", "The ratio of n³r to the clamped permittivity along the field is largest for about the same light and field as r.", "The structure was relaxed with older ones. The vibrations and the Born charges have the older ones too."]}, "run_times": {"this_property": ["r²SCAN DFPT Γ-point phonons, permittivity and Born charges with their ground state (26 atoms, 30 k-points, further k-points of its own for the field's response): 64 s on 16 vCPUs (AMD EPYC).", "r²SCAN DFPT Raman tensors and χ⁽²⁾ with their ground state (26 atoms, 18 k-points, further k-points of its own for the field's response): 57 s on 16 vCPUs (Intel Xeon).", "Together these used 32 vCPU-minutes."]}}